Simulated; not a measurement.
{"formula": "La2PtSe", "space_group": "P6_3/mmc", "property": "optical response and colour of a metal", "method": {"name": "r²SCAN+rVV10", "program": "dft", "known_error": "In our tests on 21 metals, its reflectance near 633 nm missed the measured one by 4 percentage points in the median, but by 19 to 28 in copper, TiN and AuAl₂, and in an earlier test by 38 in VN."}, "notes": ["The spectrum is that of independent particles, without local fields or spin–orbit coupling. The free electrons' damping isn't calculated, but taken as 0.1 eV. The transitions between bands are smeared by 0.1 eV, and their lifetimes, which would smooth peaks and dips, are left out.", "A reflectance is a flat surface's at normal incidence, and the colour is that of its mirror reflection in daylight. They and ε are means over polarisations. The film is free-standing and has that mean ε, and the sunlight is AM1.5G. The sphere is far smaller than the wavelength, and a value for a range is a mean over photon energy. The dip is the lowest clear local minimum from 390 to 750 nm, and its place is only rough.", "r²SCAN+rVV10 misplaces the f levels of La, so the transitions from or to them are unreliable.", "The lowest plasmon is taken as the first energy at which ε₁ rises through zero with an ε₂ under 2, or under 5 if that zero is sharp. The strongest peak of energy loss can lie far higher. Over 8 eV ε₁ often grazes zero, so the plasmon can be many eV wide, and another zero could have counted. Its energy hasn't been tested against measurement."], "structure": {"cell": {"a": 4.161, "c": 15.168}, "sites": [["La", "4f", "1/3", "2/3", 0.613], ["Pt", "2a", 0, 0, 0], ["Se", "2c", "1/3", "2/3", 0.25]], "relaxed_in": "r²SCAN+rVV10", "starting_structure": "a calculated one from the Alexandria database"}, "values": {"unscreened_plasma_energy_of_free_electrons_eV": 1.53, "least_unscreened_plasma_energy_over_polarisations_eV": 0.77, "polarisation_of_plasmon_and_onset": "across c", "lowest_plasmon_eV": 9.88, "interband_onset_eV": null, "reflectance_percent": {"450 nm": 26, "550 nm": 22, "633 nm": 28, "650 nm": 29}, "permittivity_at_633_nm": {"ε1": 2.4, "ε2": 6.4}, "dip_in_reflectance": {"wavelength_nm": 520, "reflectance_percent": 19}, "interband_ε2": {"0.5 eV": 81, "0.75 eV": 28, "1 eV": 14, "1.25 eV": 12, "1.5 eV": 11, "2 eV": 6.1, "3 eV": 5.0, "5 eV": 8.9}, "colour_CIELAB": {"L*": 55, "a*": 9, "b*": -4, "C*": 10}, "sunlight_absorbed_by_an_opaque_piece_percent": 59, "daylight_through_a_10_nm_film_percent": 63, "width_of_hyperbolic_range_eV": 0.0, "absorption_of_a_small_sphere_in_water_um2_per_um3": {"400 to 700 nm": 12, "700 to 1350 nm": 13}, "mean_interband_ε2_from_800_to_2500_nm": 25}, "ground_state": {"method": "r²SCAN+rVV10", "program": "dft", "energy_above_hull_meV_per_atom": 92, "magnetic_order": "none"}, "notes_on_the_results": {"notes": ["The free electrons' plasma energy is 1.53 eV (1.8 across c and 0.8 along c). The plasmon is given for light polarised across c, where the crystal conducts best. That polarisation's ε₁ first rises through zero at 0.14 eV, but with an ε₂ of 165 that is too damped to count as a plasmon. The lowest zero that is sharp, or has little loss, is the plasmon at 9.88 eV.", "Up to 8 eV, the mean ε₂ of the transitions between bands has local peaks of 81 at 0.5 eV and 16 at 3.7 eV. For light polarised across c, the ε₂ of the transitions between bands is already over 1 at 0.3 eV, the lowest energy that is looked at, so no onset is given. A clear window, in which it stays under 1 just above the plasmon, is looked for only where the plasmon lies under 5 eV.", "At 633 nm, by axis, ε is 1.6 + 4.1i across c and 4.1 + 11i along c. Depending on the polarisation, it reflects 22% across c and 39% along c, a contrast of 17 points.", "Between 0.5 and 5 eV, a small sphere of it in water absorbs with its most prominent peak at 1.64 eV, where its cross-section for each volume is 25 μm² per μm³ and ε is −2.0 + 5.0i for the polarisation that absorbs most. By 5 eV that cross-section has risen further, to 56. The sphere's plasmon needs ε₁ near −3.5 and a small ε₂.", "From 0.52 eV to 1.76 eV, ε₁ is negative for one polarisation and positive for another, and that is the widest of several such stretches. But to count as hyperbolic it has to be larger in size than ε₂ in both, and no such range is 0.05 eV wide. Within that stretch it comes nearest at 0.96 eV, where ε is −15 + 15i across c and 11 + 15i along c."]}, "run_times": {"this_property": ["r²SCAN+rVV10 single point with independent-particle optics (8 atoms, 363 k-points, 178 bands, k·p interpolation between the k-points): 2.0 min on 4 vCPUs (Intel Xeon)."]}}